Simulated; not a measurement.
{"subject": "Diffusion of P along the coincidence interface of Al(111) with Ti-terminated TiN(111)", "series": ["Solutes and the host's own atoms diffusing along the coincidence interface of Al(111) with Ti-terminated TiN(111), in which the moving element changes", "Diffusion of P along interfaces of Al (fcc), in which the liner or cap changes"], "method": "Plane-wave PAW r²SCAN, at a cutoff of 510 eV, with no spin–orbit coupling, zero-point energy, tunnelling or entropy. The periodic cell has 161 sites and one defect, 10.2 Å from its images. Its size is fixed, as are the atoms at its second interface, 13.9 Å away through the Al and 9.6 Å on the other side. The perfect crystal's cell has 108 sites, and meshes that are about as dense. A learned potential proposed the defect's forms and the hops between them, some of several atoms at once, from 4.5 Å into the Al, where heights are negative, to 1.0 Å beyond the interface. The guest wasn't tried on the sites of the TiN or inside that, where it may lie lower. An optimiser of ours then relaxed on r²SCAN's forces the forms that might be lowest, and the forms and saddles of the lowest routes, aiming at 0.03 eV/Å, on 4 k-points and with a Gaussian smearing of 0.25 eV. Those runs had no spin. Hops in which atoms pass from site to site in a ring round the cell were left out. Each relaxed hop was traced from end to end, in steps that move no atom by more than about 1 Å, so a short one may have no points but its ends and its top. No frequencies were calculated. Each energy is a single point on 28 k-points, with a search for lower electronic states, extrapolated from a smearing of 0.15 eV. There the program solves a few k-points and interpolates to the rest, and the search's trials take a coarser mesh. The other methods are such single points on r²SCAN's deciding structures, on 28 k-points, scaled to their own volume of Al: PBEsol (480 eV, lengths × 1.0048) and RPBE (480 eV, lengths × 1.0177). Lengths, charges and moments are r²SCAN's. A route is a chain of hops that carries P on without end, at least partly along the named direction, and its migration barrier is its highest point over that defect's lowest form. A guest and its vacancy or extra atom travel together, within about half the cell's width, so routes on which they part are left out. Each activation energy counts from the lowest state in its own cell, so where the interface binds the mover it can have a higher one than the crystal and still carry more. An activation energy adds the cost of forming that defect from the lowest state of P in the same cell, with the host's atoms taken from or given to the perfect crystal.", "known_errors": "In random cases without a gap, a second search, twice as hard and on another potential, changed the easiest direction's value by 0.03 eV on average (2% of the mean value), and by over 0.1 eV in 4 of 32, and the other direction's by 0.02 eV on average (1% of the mean value), and by over 0.1 eV in 3 of 32. In tests, mostly of metals' grain boundaries, a new search in a cell of about twice the area changed the easiest direction's value by 0.15 eV on average (8% of the mean value), and by over 0.1 eV in 7 of 12, and the other direction's by 0.13 eV on average (6% of the mean value), and by over 0.1 eV in 3 of 11. One ordered boundary or interface at 0 K isn't a real one, which is more disordered and has many routes.", "lab_check": "This sort missed its lab check, of activation energies along wires' interfaces. Differences between liners or caps were off by 0.39 eV, or 128% of their measured size. Real liners and caps are often amorphous, and ours are crystals.", "clean_interface": {"method": "r²SCAN", "surface_cells_of_wire_and_partner": [13, 12], "angle_between_their_shortest_lattice_vectors_deg": 16.1, "wire_strain_percent": 0, "partner_principal_strains_percent": [-1.7, -1.7], "wire_thickness_A": 13.9, "partner_thickness_A": 9.6, "wire_atoms_in_a_full_layer": 13, "wire_atoms_added_at_the_interface": -1, "wires_outer_layers": [{"atoms": 12, "spacing_from_the_partners_first_layer_A": 2.22}], "pairs_across_the_interface": {"Al-N": {"shortest_A": 3.73}, "Al-Ti": {"shortest_A": 2.75, "within_3.37_A": {"pairs_per_nm2": 40.1, "mean_A": 2.79}}}, "work_of_parting_one_layer_within_the_wire_J_m2": 1.79, "found_by": "learned potentials' searches over translations and the number of the wire's atoms, with the lowest forms relaxed in r²SCAN. The orientation and termination were chosen, and the interface was kept sharp."}, "doubts": ["Some of these results are doubtful; see the notes after them."], "in_the_perfect_crystal": [{"defect": "P on a site", "searched": {"PET-MAD": {"starts": 5, "forms": 1}, "r²SCAN": {"forms": 1}}, "forms": [{"form": "A", "P": {"neighbours_A": {"Al": [2.76, 2.77, 2.78, 2.79, 2.8, 2.81, 2.81, 2.83, 2.84, 2.84, 2.87, 2.88]}, "next_atom_beyond_those_A": 3.94, "Voronoi_volume_A3": 15.8, "from_the_nearest_Al_site_A": 0.06}, "over_the_lowest_form_eV": {"r²SCAN": 0.0}}], "lowest_form_over_the_lowest_state_of_P_here_eV": {"r²SCAN": 0.0, "PBEsol": 0.0, "RPBE": 0.0}}, {"defect": "P in place of Al, with one Al vacancy", "searched": {"PET-MAD": {"starts": 22, "forms": 9, "paths": 57}, "r²SCAN": {"forms": 1, "paths": 2, "further_tops_looked_at": 2}}, "forms": [{"form": "A", "P": {"neighbours_A": {"Al": [2.63, 2.63, 2.64, 2.64, 2.83, 2.84, 2.96, 2.97, 2.97, 2.98, 3.12]}, "next_atom_beyond_those_A": 3.79, "Voronoi_volume_A3": 17.3, "from_the_nearest_Al_site_A": 0.31}, "emptiest_Al_site_before_it_was_emptied": {"neighbours_A": {"Al": [2.82, 2.82, 2.82, 2.82, 2.82, 2.82, 2.82, 2.82, 2.82, 2.82, 2.82, 2.82]}, "next_atom_beyond_those_A": 3.99, "Voronoi_volume_A3": 15.9}, "nearest_atom_to_that_site_now_A": 2.52, "P_to_that_A": 2.52, "over_the_lowest_form_eV": {"r²SCAN": 0.0}}], "lowest_form_over_the_lowest_state_of_P_here_eV": {"r²SCAN": 0.54, "PBEsol": 0.62, "RPBE": 0.48}, "main_hops": [{"hop": 1, "between_forms": ["A", "A"], "atoms_that_move_A": [["P", 2.21]], "P_at_the_top": {"neighbours_A": {"Al": [2.43, 2.43, 2.54, 2.55, 2.83, 2.84]}, "next_atom_beyond_those_A": 3.37, "Voronoi_volume_A3": 19.1}, "top_over_its_two_ends_eV": {"r²SCAN": [0.23, 0.23]}, "top_over_the_lowest_form_eV": {"r²SCAN": 0.23}}, {"hop": 2, "between_forms": ["A", "A"], "atoms_that_move_A": [["Al", 2.69]], "Al_at_the_top": {"neighbours_A": {"P": [2.48], "Al": [2.59, 2.61, 2.69]}, "next_atom_beyond_those_A": 2.99, "Voronoi_volume_A3": 20.1}, "top_over_its_two_ends_eV": {"r²SCAN": [0.69, 0.69]}, "top_over_the_lowest_form_eV": {"r²SCAN": 0.69}}], "lowest_route_in_any_direction": {"hops_in_a_repeat": 4, "repeat_A": 2.83, "highest_hop": 2, "migration_barrier_eV": {"r²SCAN": 0.69, "PBEsol": 0.53, "RPBE": 0.53}}}, {"defect": "P as an interstitial, or on a site beside an interstitial Al atom", "searched": {"PET-MAD": {"starts": 46, "forms": 3, "paths": 92}, "r²SCAN": {"forms": 1, "paths": 6, "further_tops_looked_at": 20}}, "forms": [{"form": "A", "P": {"neighbours_A": {"Al": [2.22, 2.35, 2.36, 2.37, 2.38]}, "next_atom_beyond_those_A": 2.76, "Voronoi_volume_A3": 13.2, "from_the_nearest_Al_site_A": 1.33}, "host_atoms_well_off_their_sites": 1, "over_the_lowest_form_eV": {"r²SCAN": 0.0}}], "lowest_form_over_the_lowest_state_of_P_here_eV": {"r²SCAN": 1.78, "PBEsol": 1.51, "RPBE": 1.32}, "main_hops": [{"hop": 1, "between_forms": ["A", "A"], "atoms_that_move_A": [["P", 2.82], ["Al", 0.85], ["Al", 0.85]], "P_at_the_top": {"neighbours_A": {"Al": [2.22, 2.23, 2.23, 2.26]}, "next_atom_beyond_those_A": 3.22, "Voronoi_volume_A3": 14.5}, "top_over_its_two_ends_eV": {"r²SCAN": [0.26, 0.26]}, "top_over_the_lowest_form_eV": {"r²SCAN": 0.26}}], "lowest_route_in_any_direction": {"hops_in_a_repeat": 1, "repeat_A": 2.83, "highest_hop": 1, "migration_barrier_eV": {"r²SCAN": 0.26, "PBEsol": 0.24, "RPBE": 0.18}}}], "at_the_interface": [{"defect": "P on a site", "searched": {"PET-MAD": {"starts": 25, "forms": 9}, "r²SCAN": {"forms": 2}}, "forms": [{"form": "A", "P": {"height_A": -0.79, "neighbours_A": {"Al": [2.5], "Ti": [2.51, 2.53, 2.54]}, "next_atom_beyond_those_A": 2.92, "Voronoi_volume_A3": 16.3, "from_the_nearest_Al_site_A": 0.32}, "over_the_lowest_form_eV": {"r²SCAN": 0.0}}], "lowest_form_over_the_lowest_state_of_P_here_eV": {"r²SCAN": 0.0, "PBEsol": 0.0, "RPBE": 0.0}}, {"defect": "P in place of Al, with one Al vacancy", "searched": {"PET-MAD": {"starts": 216, "forms": 230, "paths": 675}, "r²SCAN": {"forms": 30, "paths": 23, "further_tops_looked_at": 33}}, "forms": [{"form": "A", "P": {"height_A": -0.79, "neighbours_A": {"Al": [2.51], "Ti": [2.52, 2.53, 2.54]}, "next_atom_beyond_those_A": 2.92, "Voronoi_volume_A3": 16.3, "from_the_nearest_Al_site_A": 0.31}, "emptiest_Al_site_before_it_was_emptied": {"height_A": -3.47, "neighbours_A": {"Al": [2.72, 2.76, 2.81, 2.83, 2.84, 2.85, 2.86, 2.87, 2.87, 2.88, 2.97, 3.08]}, "next_atom_beyond_those_A": 3.96, "Voronoi_volume_A3": 16.5}, "nearest_atom_to_that_site_now_A": 2.51, "P_to_that_A": 5.24, "over_the_lowest_form_eV": {"r²SCAN": 0.0}}, {"form": "B", "P": {"height_A": -0.8, "neighbours_A": {"Al": [2.5], "Ti": [2.51, 2.54, 2.54]}, "next_atom_beyond_those_A": 2.92, "Voronoi_volume_A3": 16.3, "from_the_nearest_Al_site_A": 0.32}, "emptiest_Al_site_before_it_was_emptied": {"height_A": -3.52, "neighbours_A": {"Al": [2.73, 2.76, 2.77, 2.81, 2.81, 2.85, 2.85, 2.85, 2.86, 2.87, 2.88]}, "next_atom_beyond_those_A": 3.5, "Voronoi_volume_A3": 16.5}, "nearest_atom_to_that_site_now_A": 2.57, "P_to_that_A": 5.91, "over_the_lowest_form_eV": {"r²SCAN": 0.01}}, {"form": "C", "P": {"height_A": -0.79, "neighbours_A": {"Al": [2.5, 2.9, 2.93, 2.98, 3.0, 3.02, 3.05], "Ti": [2.51, 2.53, 2.54]}, "next_atom_beyond_those_A": 3.49, "Voronoi_volume_A3": 16.2, "from_the_nearest_Al_site_A": 0.32}, "emptiest_Al_site_before_it_was_emptied": {"height_A": -3.47, "neighbours_A": {"Al": [2.72, 2.76, 2.81, 2.83, 2.84, 2.85, 2.86, 2.87, 2.87, 2.88, 2.97, 3.08]}, "next_atom_beyond_those_A": 3.96, "Voronoi_volume_A3": 16.5}, "nearest_atom_to_that_site_now_A": 2.53, "P_to_that_A": 4.08, "over_the_lowest_form_eV": {"r²SCAN": 0.06}}, {"form": "D", "P": {"height_A": -3.55, "neighbours_A": {"Al": [2.43, 2.45, 2.53, 2.63, 2.67]}, "next_atom_beyond_those_A": 2.96, "Voronoi_volume_A3": 17.7, "from_the_nearest_Al_site_A": 0.69}, "emptiest_Al_site_before_it_was_emptied": {"height_A": -3.52, "neighbours_A": {"Al": [2.73, 2.76, 2.77, 2.81, 2.81, 2.85, 2.85, 2.85, 2.86, 2.87, 2.88]}, "next_atom_beyond_those_A": 3.5, "Voronoi_volume_A3": 16.5}, "nearest_atom_to_that_site_now_A": 2.43, "P_to_that_A": 2.43, "over_the_lowest_form_eV": {"r²SCAN": 0.57}}, {"form": "E", "P": {"height_A": -2.8, "neighbours_A": {"Al": [2.43, 2.44, 2.54, 2.56, 2.62]}, "next_atom_beyond_those_A": 3.09, "Voronoi_volume_A3": 19.4, "from_the_nearest_Al_site_A": 1.32}, "emptiest_Al_site_before_it_was_emptied": {"height_A": -3.49, "neighbours_A": {"Al": [2.79, 2.79, 2.79, 2.85, 2.85, 2.85, 2.86, 2.86, 2.86, 2.89, 2.89, 2.89]}, "next_atom_beyond_those_A": 4.0, "Voronoi_volume_A3": 16.3}, "nearest_atom_to_that_site_now_A": 1.9, "P_to_that_A": 1.9, "over_the_lowest_form_eV": {"r²SCAN": 0.72}}], "main_hops": [{"hop": 1, "between_forms": ["one that isn't listed", "one that isn't listed"], "atoms_that_move_A": [["Al", 2.95]], "Al_at_the_top": {"height_A": -3.54, "neighbours_A": {"P": [2.38], "Al": [2.58, 2.68, 2.74, 2.76, 2.9, 2.95, 3.03]}, "next_atom_beyond_those_A": 3.39, "Voronoi_volume_A3": 18.5}, "top_over_the_lowest_form_eV": {"r²SCAN": 1.13}}, {"hop": 2, "between_forms": ["one that isn't listed", "one that isn't listed"], "atoms_that_move_A": [["Al", 2.08], ["P", 1.55]], "P_at_the_top": {"height_A": -3.31, "neighbours_A": {"Al": [2.48, 2.52, 2.55, 2.67, 2.72, 2.76, 2.8, 2.81, 3.03]}, "next_atom_beyond_those_A": 3.15, "Voronoi_volume_A3": 15.3}, "top_over_the_lowest_form_eV": {"r²SCAN": 1.17}}, {"hop": 3, "between_forms": ["one that isn't listed", "D"], "atoms_that_move_A": [["Al", 2.63]], "Al_at_the_top": {"height_A": -3.53, "neighbours_A": {"P": [2.39], "Al": [2.57, 2.63, 2.65, 2.86, 2.87, 3.07]}, "next_atom_beyond_those_A": 3.48, "Voronoi_volume_A3": 19.4}, "top_over_the_lowest_form_eV": {"r²SCAN": 1.17}}, {"hop": 4, "between_forms": ["D", "E"], "atoms_that_move_A": [["Al", 2.76], ["P", 1.5]], "P_at_the_top": {"height_A": -3.13, "neighbours_A": {"Al": [2.48, 2.49, 2.52, 2.53, 2.55, 2.56]}, "next_atom_beyond_those_A": 2.87, "Voronoi_volume_A3": 14.9}, "top_over_its_two_ends_eV": {"r²SCAN": [0.65, 0.5]}, "top_over_the_lowest_form_eV": {"r²SCAN": 1.22}}], "lowest_route_along_[-101]": {"hops_in_a_repeat": 20, "repeat_A": {"[-101]": 7.06, "[1-21]": 7.34}, "highest_hop": 4, "migration_barrier_eV": {"r²SCAN": 1.22, "PBEsol": 0.99, "RPBE": 0.95}}, "lowest_route_along_[1-21]": {"hops_in_a_repeat": 20, "repeat_A": {"[-101]": 7.06, "[1-21]": 7.34}, "highest_hop": 4, "migration_barrier_eV": {"r²SCAN": 1.22, "PBEsol": 0.99, "RPBE": 0.95}}}, {"defect": "P as an interstitial, or on a site beside an interstitial Al atom", "searched": {"PET-MAD": {"starts": 206, "forms": 63, "paths": 594}, "r²SCAN": {"forms": 8, "paths": 4, "further_tops_looked_at": 16}}, "forms": [{"form": "A", "P": {"height_A": -1.88, "neighbours_A": {"Al": [2.33, 2.34, 2.36, 2.41, 2.48, 2.61], "Ti": [2.84]}, "next_atom_beyond_those_A": 3.43, "Voronoi_volume_A3": 14.1, "from_the_nearest_Al_site_A": 1.76}, "over_the_lowest_form_eV": {"r²SCAN": 0.0}}, {"form": "B", "P": {"height_A": -0.79, "neighbours_A": {"Al": [2.3, 2.32, 2.34, 2.89], "Ti": [2.4, 2.58, 2.62]}, "next_atom_beyond_those_A": 3.06, "Voronoi_volume_A3": 13.7, "from_the_nearest_Al_site_A": 1.62}, "over_the_lowest_form_eV": {"r²SCAN": 0.22}}, {"form": "C", "P": {"height_A": -0.8, "neighbours_A": {"Al": [2.28, 2.28, 2.28, 2.68], "Ti": [2.51, 2.52, 2.52]}, "next_atom_beyond_those_A": 3.1, "Voronoi_volume_A3": 13.3, "from_the_nearest_Al_site_A": 1.68}, "over_the_lowest_form_eV": {"r²SCAN": 0.35}}], "main_hops": [{"hop": 1, "between_forms": ["B", "C"], "atoms_that_move_A": [["P", 2.69]], "P_at_the_top": {"height_A": -0.85, "neighbours_A": {"Al": [2.3, 2.5, 2.58, 2.66, 2.9], "Ti": [2.37, 2.59]}, "next_atom_beyond_those_A": 3.19, "Voronoi_volume_A3": 14.8}, "top_over_its_two_ends_eV": {"r²SCAN": [0.47, 0.35]}, "top_over_the_lowest_form_eV": {"r²SCAN": 0.7}}, {"hop": 2, "between_forms": ["one that isn't listed", "one that isn't listed"], "atoms_that_move_A": [["Al", 2.07], ["P", 2.04], ["Al", 0.82]], "P_at_the_top": {"height_A": -0.75, "neighbours_A": {"Al": [2.22, 2.48, 2.72, 2.73], "Ti": [2.33, 2.56]}, "next_atom_beyond_those_A": 2.87, "Voronoi_volume_A3": 14.9}, "top_over_the_lowest_form_eV": {"r²SCAN": 0.72}}], "lowest_route_along_[-101]": {"hops_in_a_repeat": 8, "repeat_A": {"[-101]": 9.89, "[1-21]": 2.44}, "highest_hop": 2, "migration_barrier_eV": {"r²SCAN": 0.72, "PBEsol": 0.71, "RPBE": 0.71}}, "lowest_route_along_[1-21]": {"hops_in_a_repeat": 8, "repeat_A": {"[-101]": 9.89, "[1-21]": 2.44}, "highest_hop": 2, "migration_barrier_eV": {"r²SCAN": 0.72, "PBEsol": 0.71, "RPBE": 0.71}}}], "result": {"in the perfect crystal": {"carried_in_r²SCAN_by": "P in place of Al, with one Al vacancy", "activation_energy_eV": {"r²SCAN": 1.23, "PBEsol": 1.15, "RPBE": 1.01}}, "along [-101]": {"carried_in_r²SCAN_by": "P in place of Al, with one Al vacancy", "activation_energy_eV": {"r²SCAN": 1.8, "PBEsol": 1.63, "RPBE": 1.47}}, "along [1-21]": {"carried_in_r²SCAN_by": "P in place of Al, with one Al vacancy", "activation_energy_eV": {"r²SCAN": 1.8, "PBEsol": 1.63, "RPBE": 1.47}}, "segregation_energy_eV_negative_if_bound": {"r²SCAN": -1.3, "PBEsol": -1.04, "RPBE": -1.03}, "easiest_top_over_the_lowest_state_in_the_perfect_crystal_eV": {"r²SCAN": 0.5, "PBEsol": 0.59, "RPBE": 0.44}, "easiest_direction_less_the_perfect_crystal_eV": {"r²SCAN": 0.57, "PBEsol": 0.48, "RPBE": 0.46}, "agreement": "The methods agree on the sign. In r²SCAN, PBEsol and RPBE the activation energy is higher along the interface. They span 0.11 eV, or 19% of the largest.", "with_the_segregation_energy_counted": {"about": "That difference plus the segregation energy is the change in the activation energy of the flux of P, while it's dilute and in equilibrium with the perfect crystal. A strongly bound one soon fills its sites, and then gains less.", "easiest_direction_less_the_perfect_crystal_eV": {"r²SCAN": -0.73, "PBEsol": -0.56, "RPBE": -0.57}, "agreement": "The methods agree on the sign. In r²SCAN, PBEsol and RPBE that flux has a lower activation energy along the interface. They span 0.17 eV, or 23% of the largest."}, "log10_rates": {"about": "The common logarithm of (kT/h) exp(−E/kT), per second, with that activation energy as E. The prefactor is assumed, and entropies and correlation are left out, so it may be off by a few powers of ten.", "at_100_C": {"easiest direction": {"r²SCAN": -11.4, "PBEsol": -9.1, "RPBE": -7.0, "spread": 4.4}, "perfect crystal": {"r²SCAN": -3.7, "PBEsol": -2.6, "RPBE": -0.8, "spread": 2.9}}, "at_400_C": {"easiest direction": {"r²SCAN": -0.3, "PBEsol": 0.9, "RPBE": 2.1, "spread": 2.4}, "perfect crystal": {"r²SCAN": 3.9, "PBEsol": 4.5, "RPBE": 5.6, "spread": 1.7}}}}, "structures": {"of": "P in place of Al, with one Al vacancy, at the interface, relaxed in r²SCAN", "cell_A": [[9.8873, 2.4465, 0.0], [-7.0623, 7.3394, 0.0], [0.0, 0.0, 23.5013]], "interface_at_z_A": 11.75, "symbols": "N N N N N N N N N N N N Ti Ti Ti Ti Ti Ti Ti Ti Ti Ti Ti Ti Al Al Al Al Al Al Al Al Al Al Al Al Al Ti Ti Ti Ti Ti Ti Ti Ti Ti Ti Ti Ti N N N N N N N N N N N N Ti Ti Ti Ti Ti Ti Ti Ti Ti Ti Ti Ti N N N N N N N N N N N N Ti Ti Ti Ti Ti Ti Ti Ti Ti Ti Ti Ti Al Al Al Al Al Al Al Al Al Al Al Al Al Al Al Al Al Al Al Al Al Al Al Al Al Al Al Al Al Al Al Al Al Al Al Al Al Al Al Al Al Al Al Al Al Al Al Al Al Al Al Al Al Al Al Al Al Al Al Al Al Al P", "lowest_form_A": [[-0.23, 4.52, 18.96], [-3.74, 8.15, 19.0], [2.59, 3.69, 19.0], [1.87, 6.55, 19.01], [-0.93, 7.37, 18.99], [5.45, 2.89, 19.0], [4.73, 5.71, 18.99], [8.29, 2.08, 19.01], [-2.31, 2.47, 18.96], [-3.04, 5.29, 18.96], [-5.85, 6.09, 19.01], [0.51, 1.65, 18.99], [-0.65, 2.91, 20.14], [-4.19, 6.48, 20.17], [2.17, 2.04, 20.16], [1.37, 4.91, 20.17], [-1.44, 5.74, 20.14], [4.96, 1.28, 20.16], [4.23, 4.07, 20.16], [0.68, 7.84, 20.14], [7.12, 3.33, 20.17], [-3.5, 3.64, 20.14], [3.51, 6.87, 20.14], [-6.95, 7.36, 20.14], [5.38, 4.9, 22.44], [3.92, 7.62, 22.59], [9.14, 2.45, 22.59], [-1.91, 2.46, 22.46], [-3.24, 4.95, 22.46], [-4.95, 7.61, 22.44], [0.88, 2.62, 22.44], [-0.42, 4.86, 22.46], [-1.95, 7.2, 22.44], [3.79, 2.46, 22.42], [2.73, 5.01, 22.44], [1.13, 7.11, 22.59], [6.52, 2.1, 22.44], [-4.2, 6.55, 12.86], [-0.67, 2.89, 12.86], [-1.39, 5.74, 12.85], [4.99, 1.26, 12.81], [2.16, 2.06, 12.85], [1.45, 4.94, 12.84], [0.76, 7.76, 12.84], [4.27, 4.09, 12.86], [3.55, 6.95, 12.87], [0.04, 0.04, 12.88], [7.09, 3.29, 12.85], [-3.51, 3.69, 12.86], [-2.55, 6.97, 14.02], [0.98, 3.28, 14.02], [0.27, 6.15, 14.01], [6.62, 1.66, 14.01], [3.8, 2.46, 14.02], [3.09, 5.32, 14.03], [2.39, 8.18, 14.03], [5.91, 4.51, 14.02], [-4.67, 4.92, 14.02], [1.69, 0.43, 14.03], [-1.14, 1.25, 14.02], [-1.85, 4.11, 14.01], [-3.03, 5.32, 15.24], [0.5, 1.65, 15.24], [-0.21, 4.51, 15.23], [-0.91, 7.37, 15.23], [3.33, 0.84, 15.23], [2.62, 3.69, 15.24], [1.91, 6.55, 15.25], [5.44, 2.88, 15.23], [4.74, 5.72, 15.24], [-5.85, 6.14, 15.24], [8.28, 2.06, 15.24], [-2.32, 2.47, 15.23], [-1.39, 5.74, 16.49], [2.15, 2.06, 16.51], [1.44, 4.91, 16.5], [0.73, 7.77, 16.5], [4.97, 1.25, 16.5], [4.26, 4.09, 16.51], [3.55, 6.95, 16.51], [7.09, 3.28, 16.5], [-3.51, 3.69, 16.5], [-4.21, 6.54, 16.5], [0.03, 0.02, 16.51], [-0.67, 2.88, 16.5], [-1.86, 4.09, 17.76], [-5.38, 7.76, 17.77], [0.97, 3.28, 17.77], [0.26, 6.14, 17.78], [-2.56, 6.95, 17.77], [3.79, 2.46, 17.77], [3.07, 5.32, 17.78], [6.62, 1.66, 17.77], [5.9, 4.5, 17.77], [-4.69, 4.9, 17.78], [2.38, 8.17, 17.78], [-1.14, 1.24, 17.78], [6.55, 4.05, 1.29], [5.16, 6.55, 1.32], [-6.17, 6.57, 1.37], [-0.52, 1.63, 1.31], [-1.91, 4.09, 1.3], [-3.34, 6.55, 1.28], [2.32, 1.66, 1.3], [0.95, 4.08, 1.29], [-0.48, 6.52, 1.3], [5.14, 1.62, 1.29], [3.76, 4.07, 1.3], [2.38, 6.51, 1.36], [0.88, 8.93, 1.36], [-4.76, 5.72, 3.64], [0.89, 0.82, 3.64], [-0.52, 3.26, 3.6], [-1.94, 5.73, 3.61], [-3.35, 8.16, 3.63], [2.31, 3.26, 3.65], [0.89, 5.7, 3.62], [-0.54, 8.15, 3.65], [5.11, 3.26, 3.62], [3.72, 5.7, 3.65], [2.29, 8.16, 3.65], [7.92, 3.26, 3.61], [6.53, 5.71, 3.6], [-3.38, 4.9, 5.93], [-4.8, 7.35, 5.97], [0.86, 2.45, 5.95], [-0.57, 4.88, 5.9], [-1.97, 7.37, 5.97], [3.69, 2.44, 6.02], [2.27, 4.9, 5.97], [0.85, 7.33, 5.96], [6.47, 2.45, 5.95], [5.1, 4.9, 5.96], [3.66, 7.33, 5.96], [9.3, 2.46, 5.92], [-1.98, 2.46, 5.91], [-2.01, 4.04, 8.26], [-3.38, 6.63, 8.27], [2.24, 1.65, 8.3], [0.85, 4.05, 8.24], [-0.58, 6.43, 8.18], [3.74, 4.08, 8.28], [2.25, 6.5, 8.47], [0.64, 8.9, 8.19], [6.45, 4.07, 8.26], [5.08, 6.66, 8.24], [-6.36, 6.54, 8.17], [-0.65, 1.62, 8.24], [-0.29, 4.53, 10.61], [-3.68, 8.13, 10.62], [2.53, 3.66, 10.62], [-0.87, 7.44, 10.6], [5.46, 2.91, 10.56], [4.73, 5.67, 10.66], [-5.8, 6.1, 10.68], [8.36, 2.16, 10.64], [-2.28, 2.49, 10.62], [-3.04, 5.27, 10.62], [0.53, 1.64, 10.65], [1.96, 6.55, 10.96]], "top_of_the_easiest_route_A": [[-0.23, 4.52, 18.96], [-3.74, 8.15, 19.0], [2.59, 3.69, 19.0], [1.87, 6.55, 19.01], [-0.93, 7.37, 18.99], [5.45, 2.89, 19.0], [4.73, 5.71, 18.99], [8.29, 2.08, 19.01], [-2.31, 2.47, 18.96], [-3.04, 5.29, 18.96], [-5.85, 6.09, 19.01], [0.51, 1.65, 18.99], [-0.65, 2.91, 20.14], [-4.19, 6.48, 20.17], [2.17, 2.04, 20.16], [1.37, 4.91, 20.17], [-1.44, 5.74, 20.14], [4.96, 1.28, 20.16], [4.23, 4.07, 20.16], [0.68, 7.84, 20.14], [7.12, 3.33, 20.17], [-3.5, 3.64, 20.14], [3.51, 6.87, 20.14], [-6.95, 7.36, 20.14], [5.38, 4.9, 22.44], [3.92, 7.62, 22.59], [9.14, 2.45, 22.59], [-1.91, 2.46, 22.46], [-3.24, 4.95, 22.46], [-4.95, 7.61, 22.44], [0.88, 2.62, 22.44], [-0.42, 4.86, 22.46], [-1.95, 7.2, 22.44], [3.79, 2.46, 22.42], [2.73, 5.01, 22.44], [1.13, 7.11, 22.59], [6.52, 2.1, 22.44], [-4.21, 6.54, 12.84], [-0.69, 2.86, 12.86], [-1.39, 5.73, 12.85], [4.96, 1.26, 12.86], [2.14, 2.06, 12.84], [1.42, 4.9, 12.86], [0.72, 7.78, 12.88], [4.24, 4.1, 12.84], [3.54, 6.95, 12.87], [0.03, 0.02, 12.87], [7.07, 3.3, 12.87], [-3.52, 3.7, 12.84], [-2.57, 6.96, 14.02], [0.96, 3.27, 14.02], [0.25, 6.14, 14.02], [6.61, 1.66, 14.03], [3.78, 2.47, 14.02], [3.07, 5.32, 14.02], [2.37, 8.17, 14.03], [5.9, 4.51, 14.02], [-4.69, 4.91, 14.02], [1.68, 0.42, 14.02], [-1.16, 1.24, 14.03], [-1.87, 4.1, 14.01], [-3.04, 5.32, 15.23], [0.49, 1.65, 15.24], [-0.22, 4.51, 15.24], [-0.92, 7.36, 15.24], [3.31, 0.83, 15.24], [2.61, 3.69, 15.24], [1.9, 6.54, 15.24], [5.43, 2.88, 15.24], [4.72, 5.72, 15.24], [-5.86, 6.13, 15.24], [8.26, 2.06, 15.24], [-2.33, 2.47, 15.24], [-1.4, 5.73, 16.5], [2.14, 2.05, 16.51], [1.43, 4.91, 16.5], [0.72, 7.77, 16.51], [4.96, 1.25, 16.51], [4.25, 4.1, 16.51], [3.55, 6.95, 16.51], [7.08, 3.28, 16.5], [-3.51, 3.68, 16.5], [-4.21, 6.54, 16.5], [0.03, 0.02, 16.51], [-0.68, 2.87, 16.5], [-1.86, 4.09, 17.76], [-5.38, 7.75, 17.78], [0.97, 3.28, 17.77], [0.26, 6.14, 17.78], [-2.57, 6.95, 17.77], [3.79, 2.46, 17.78], [3.07, 5.32, 17.77], [6.62, 1.66, 17.78], [5.9, 4.5, 17.77], [-4.69, 4.9, 17.78], [2.38, 8.17, 17.78], [-1.15, 1.24, 17.78], [6.63, 4.06, 1.28], [5.23, 6.56, 1.31], [-6.09, 6.59, 1.37], [-0.44, 1.64, 1.3], [-1.84, 4.09, 1.3], [-3.26, 6.57, 1.28], [2.41, 1.67, 1.3], [1.02, 4.09, 1.27], [-0.41, 6.52, 1.29], [5.21, 1.63, 1.3], [3.84, 4.08, 1.3], [2.46, 6.53, 1.35], [0.96, 8.94, 1.37], [-4.64, 5.75, 3.61], [1.02, 0.85, 3.65], [-0.4, 3.27, 3.59], [-1.82, 5.73, 3.57], [-3.22, 8.18, 3.64], [2.42, 3.28, 3.63], [1.02, 5.71, 3.58], [-0.43, 8.16, 3.63], [5.23, 3.28, 3.63], [3.84, 5.72, 3.64], [2.42, 8.18, 3.65], [8.04, 3.28, 3.63], [6.64, 5.72, 3.58], [-3.18, 4.93, 5.88], [-4.6, 7.38, 5.99], [1.01, 2.49, 5.95], [-0.39, 4.89, 5.84], [-1.81, 7.32, 6.0], [3.83, 2.47, 5.98], [2.46, 4.93, 5.97], [1.02, 7.32, 5.9], [6.63, 2.42, 5.95], [5.28, 4.91, 5.98], [3.9, 7.39, 5.94], [9.47, 2.48, 5.9], [-1.84, 2.47, 5.91], [-1.73, 5.3, 8.23], [2.3, 1.76, 8.31], [1.01, 4.22, 8.22], [5.06, 1.46, 8.32], [3.9, 4.08, 8.29], [2.86, 6.58, 8.27], [1.03, 9.0, 8.13], [6.62, 3.99, 8.24], [5.6, 6.66, 8.24], [-6.08, 6.72, 8.15], [-0.56, 1.88, 8.25], [-0.28, 4.43, 10.63], [-3.7, 8.13, 10.6], [2.52, 3.68, 10.62], [1.81, 6.55, 10.72], [-0.91, 7.38, 10.64], [5.46, 2.92, 10.62], [4.63, 5.72, 10.6], [-5.87, 6.07, 10.66], [8.28, 2.12, 10.7], [-2.33, 2.46, 10.62], [-3.06, 5.31, 10.6], [0.53, 1.56, 10.65], [0.36, 6.66, 8.62]]}, "notes_on_the_results": {"doubts": ["For P in place of Al, with one Al vacancy, at the interface: in this narrow cell it can travel through its periodic image, by a closed row of displaced atoms or by leaving a part of itself behind, which is no lone defect's route. Such forms, and the hops whose proposed paths do so, were set aside. "]}, "run_times": ["search for forms and paths on the learned potential PET-MAD, 41 runs (107 to 162 atoms): 1 to 2,267 s each on 8 vCPUs (AMD EPYC 9755).", "search for forms and paths on the learned potential PET-MAD, 3 runs (160 to 162 atoms): 3,470 to 13,220 s each on 16 vCPUs (AMD EPYC 9755).", "force constants on the learned potential PET-MAD, from which DFT's optimiser starts, 24 runs (160 to 162 atoms): 51 to 441 s each on 8 vCPUs (AMD EPYC 9755).", "r²SCAN relaxations of forms, paths and saddles in the DFT code, 32 runs (160 to 162 atoms): 11 to 148 s each on one H100.", "r²SCAN single point, with a search for lower electronic states, in the DFT code, 21 runs (107 to 162 atoms): 15 to 49 s each on one H100.", "PBEsol stresses of the perfect crystal, for its lattice, in the DFT code (1 atoms): 4 s on 16 vCPUs (AMD EPYC).", "PBEsol single point, with a search for lower electronic states, in the DFT code, 13 runs (107 to 162 atoms): 13 to 38 s each on one H100.", "RPBE stresses of the perfect crystal, for its lattice, in the DFT code (1 atoms): 4 s on 16 vCPUs (AMD EPYC).", "RPBE single point, with a search for lower electronic states, in the DFT code, 13 runs (107 to 162 atoms): 13 to 36 s each on one H100.", "r²SCAN single point, with a search for lower electronic states, in the DFT code (161 atoms): 33 s on one H200.", "PBEsol single point, with a search for lower electronic states, in the DFT code (161 atoms): 21 s on one H200.", "RPBE single point, with a search for lower electronic states, in the DFT code (161 atoms): 19 s on one H200.", "r²SCAN relaxations of forms, paths and saddles in the DFT code, 17 runs (107 to 109 atoms): 39 to 3,361 s each on 8 vCPUs (AMD EPYC 9755, AMD EPYC 9845).", "r²SCAN single point, with a search for lower electronic states, in the DFT code (108 atoms): 138 s on 8 vCPUs (AMD EPYC).", "PBEsol single point, with a search for lower electronic states, in the DFT code (108 atoms): 62 s on 8 vCPUs (AMD EPYC).", "RPBE single point, with a search for lower electronic states, in the DFT code (108 atoms): 65 s on 8 vCPUs (AMD EPYC)."]}